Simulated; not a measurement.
{"formula": "ScTi5Rh6", "space_group": "Cmmm", "property": "magnetic ground state among collinear orders", "method": {"name": "r²SCAN", "program": "dft", "known_error": "On metals with no moment on V to Ni or in an f shell in our tests, it told rightly whether a magnet has a net moment or is an antiferromagnet in 4 of 7, gave moments to 7 of 18 that have no magnetic order, and made weak magnets' moments several times too large. Its competing phases and elements may have used any of our builds. Put on one zero, their energies agreed within 0.13 meV per atom in nine of ten, but about one magnetic run in fifty ended in another state."}, "notes": ["The moments are spins alone, and a site's is that within a sphere whose radius is about 0.4 of its atom's shortest bond.", "A label such as Ti2 counts that element's sites, in the structure's order.", "r²SCAN can give a metal moments that are too large, or that the real one lacks, and can choose the wrong order."], "caution": "Some of these results are doubtful; see the notes after them.", "values": {"magnetic_order": "antiferromagnetic", "kind_of_order_is_decided_in_this_method": false, "net_moment_μB_per_formula_unit": 0.0, "site_moments_μB": {"Ti2": [0.7, -0.7], "Ti3": [0.04, -0.04]}, "list_of_orders": [{"order": "the ground state's order (spins opposed in none of the Ti2–Ti2 pairs at 2.83 Å, all at 4.47 Å and none at 6.76 Å)", "energy_meV_per_magnetic_atom": -0.1}, {"order": "parallel spins", "energy_meV_per_magnetic_atom": 0}, {"order": "spins opposed in none of the Ti2–Ti2 pairs at 2.83 Å, none at 4.47 Å and half at 6.76 Å", "energy_meV_per_magnetic_atom": 8.1}, {"order": "spins opposed in none of the Ti2–Ti2 pairs at 2.83 Å, all at 4.47 Å and all at 6.76 Å", "energy_meV_per_magnetic_atom": 13.2}]}, "structure": {"cell": {"a": 4.234, "b": 12.683, "c": 6.772}, "sites": [["Sc", "2a", 0, 0, 0], ["Ti", "2d", 0, 0, 0.5], ["Ti", "4i", 0, 0.3242, 0], ["Ti", "4j", 0, 0.3346, 0.5], ["Rh", "4l", 0, 0.5, 0.2631], ["Rh", "8n", 0, 0.1688, 0.2727]], "relaxed_in": "r²SCAN", "starting_structure": "a calculated one from the Alexandria database"}, "ground_state": {"method": "r²SCAN", "program": "dft", "energy_above_hull_meV_per_atom": 27}, "notes_on_the_results": {"notes": ["By their coarse meshes of k-points, the list's energies can be several meV off.", "The magnetic order is undecided, since the lowest states are too close to rank with confidence. One of them has a net moment of 2.1 μB per formula unit, and the values are for another. Spins are parallel out to 4.23 Å, and opposed in all of the Ti2–Ti2 pairs at 4.46 Å and in all at 6.15 Å. The spins form (010) layers 1.9 to 4.5 Å apart, two up and two down.", "This is the lowest state found from 14 collinear starts. The list's distances and energies, per magnetic atom, are from rougher runs with fewer k-points, on the structure relaxed from parallel spins. With the two compared states relaxed and with the full k-points, this state lies 2.3 meV per magnetic atom below parallel spins. The list leaves out further states, from +16.5 up. The atoms that count as magnetic here are 2/5 of the Ti."]}}